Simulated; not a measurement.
{"series": "on bare Al(111): MMe₃ dissociates at its bond to Me", "what_changes": "the central atom M", "about": "These values are gathered from the members' own records, and the series may have further members that aren't given here. A pair of members is compared in the methods that have both. The methods disagree on it if two put it in opposite orders, each by more than any stated margin, and it's otherwise too close to tell if one is within that margin. Signs are counted likewise. A percentage is null where the mean size is within the margin. Agreement between methods doesn't show that they're right.", "quantities": [{"quantity": "the barrier from the lowest earlier minimum on the surface to the saddle, in eV", "methods_and_checks": ["Plane-wave PAW DFT on slabs in the DFT code, with no zero-point terms. A learned potential proposed the structures, r²SCAN+rVV10 converged them, and any other method is a single point on those. This sort of step missed our check against measurements. Against 10 barriers from the gas to the dissociation of H₂, CH₄ and NH₃ on elemental metals, derived from experiments, r²SCAN+rVV10 was off by 0.34 eV on average (55% of their mean size), and too low in 9. Of 24 differences over 0.3 eV between those cases, r²SCAN+rVV10 had the right sign in 24, and was off by 0.26 eV (35%) on average. Most of the references are for a rigid face, where ours relaxes. That of H₂ on Ru is on the way in from the gas, where ours is a later saddle. No precursor was checked. RPBE has no dispersion term, so can put a state that dispersion binds, as it does a large adsorbed molecule, far too high. The methods' agreement is therefore also counted without it."], "members": [{"member": "Al (monomer)", "r²SCAN+rVV10": 0.24, "rev-vdW-DF2": 0.18, "RPBE": 0.19}, {"member": "Ga", "r²SCAN+rVV10": 0.07, "rev-vdW-DF2": 0.05, "RPBE": 0.08}, {"member": "In", "r²SCAN+rVV10": 0.07, "rev-vdW-DF2": 0.08, "RPBE": 0.12}], "agreement": {"margin": 0.03, "all methods but RPBE": {"on_each_member's_sign": {"agree": 3, "disagree": 0}, "on_each_pair's_order": {"agree": 2, "disagree": 0, "too_close_to_tell": 1}}, "all methods": {"on_each_member's_sign": {"agree": 3, "disagree": 0}, "on_each_pair's_order": {"agree": 2, "disagree": 0, "too_close_to_tell": 1}}, "rev-vdW-DF2 against r²SCAN+rVV10": {"on_each_member's_sign": {"agree": 3, "disagree": 0}, "on_each_pair's_order": {"agree": 2, "disagree": 0, "too_close_to_tell": 1}, "mean_difference": -0.0233, "mean_absolute_difference_as_percent_of_the_mean_size": 23.7, "mean_absolute_difference_in_changes_between_members_as_percent_of_their_mean_size": 41.2}, "RPBE against r²SCAN+rVV10": {"on_each_member's_sign": {"agree": 3, "disagree": 0}, "on_each_pair's_order": {"agree": 2, "disagree": 0, "too_close_to_tell": 1}, "mean_difference": 0.00333, "mean_absolute_difference_as_percent_of_the_mean_size": 28.9, "mean_absolute_difference_in_changes_between_members_as_percent_of_their_mean_size": 58.8}}}, {"quantity": "the largest rise on the whole way from the reactants to the products, any desorption included, in eV", "methods_and_checks": ["Plane-wave PAW DFT on slabs in the DFT code, with no zero-point terms. A learned potential proposed the structures, r²SCAN+rVV10 converged them, and any other method is a single point on those. This sort of step missed our check against measurements. Against 10 barriers from the gas to the dissociation of H₂, CH₄ and NH₃ on elemental metals, derived from experiments, r²SCAN+rVV10 was off by 0.34 eV on average (55% of their mean size), and too low in 9. Of 24 differences over 0.3 eV between those cases, r²SCAN+rVV10 had the right sign in 24, and was off by 0.26 eV (35%) on average. Most of the references are for a rigid face, where ours relaxes. That of H₂ on Ru is on the way in from the gas, where ours is a later saddle. No precursor was checked. RPBE has no dispersion term, so can put a state that dispersion binds, as it does a large adsorbed molecule, far too high. The methods' agreement is therefore also counted without it."], "members": [{"member": "Al (monomer)", "r²SCAN+rVV10": 0.24, "rev-vdW-DF2": 0.18, "RPBE": 0.35}, {"member": "Ga", "r²SCAN+rVV10": 0.07, "rev-vdW-DF2": 0.05, "RPBE": 0.41}, {"member": "In", "r²SCAN+rVV10": 0.07, "rev-vdW-DF2": 0.08, "RPBE": 0.3}], "agreement": {"margin": 0.03, "all methods but RPBE": {"on_each_member's_sign": {"agree": 3, "disagree": 0}, "on_each_pair's_order": {"agree": 2, "disagree": 0, "too_close_to_tell": 1}}, "all methods": {"on_each_member's_sign": {"agree": 3, "disagree": 0}, "on_each_pair's_order": {"agree": 1, "disagree": 1, "too_close_to_tell": 1}}, "rev-vdW-DF2 against r²SCAN+rVV10": {"on_each_member's_sign": {"agree": 3, "disagree": 0}, "on_each_pair's_order": {"agree": 2, "disagree": 0, "too_close_to_tell": 1}, "mean_difference": -0.0233, "mean_absolute_difference_as_percent_of_the_mean_size": 23.7, "mean_absolute_difference_in_changes_between_members_as_percent_of_their_mean_size": 41.2}, "RPBE against r²SCAN+rVV10": {"on_each_member's_sign": {"agree": 3, "disagree": 0}, "on_each_pair's_order": {"agree": 1, "disagree": 1, "too_close_to_tell": 1}, "mean_difference": 0.227, "mean_absolute_difference_as_percent_of_the_mean_size": 178.9, "mean_absolute_difference_in_changes_between_members_as_percent_of_their_mean_size": 135.3}}}, {"quantity": "the saddle's energy from the gas, in eV", "methods_and_checks": ["Plane-wave PAW DFT on slabs in the DFT code, with no zero-point terms. A learned potential proposed the structures, r²SCAN+rVV10 converged them, and any other method is a single point on those. This sort of step missed our check against measurements. Against 10 barriers from the gas to the dissociation of H₂, CH₄ and NH₃ on elemental metals, derived from experiments, r²SCAN+rVV10 was off by 0.34 eV on average (55% of their mean size), and too low in 9. Of 24 differences over 0.3 eV between those cases, r²SCAN+rVV10 had the right sign in 24, and was off by 0.26 eV (35%) on average. Most of the references are for a rigid face, where ours relaxes. That of H₂ on Ru is on the way in from the gas, where ours is a later saddle. No precursor was checked. RPBE has no dispersion term, so can put a state that dispersion binds, as it does a large adsorbed molecule, far too high. The methods' agreement is therefore also counted without it."], "members": [{"member": "Al (monomer)", "r²SCAN+rVV10": -0.44, "rev-vdW-DF2": -0.47, "RPBE": 0.35}, {"member": "Ga", "r²SCAN+rVV10": -0.51, "rev-vdW-DF2": -0.51, "RPBE": 0.41}, {"member": "In", "r²SCAN+rVV10": -0.69, "rev-vdW-DF2": -0.63, "RPBE": 0.3}], "agreement": {"margin": 0.03, "all methods but RPBE": {"on_each_member's_sign": {"agree": 3, "disagree": 0}, "on_each_pair's_order": {"agree": 3, "disagree": 0}}, "all methods": {"on_each_member's_sign": {"agree": 0, "disagree": 3}, "on_each_pair's_order": {"agree": 2, "disagree": 1}}, "rev-vdW-DF2 against r²SCAN+rVV10": {"on_each_member's_sign": {"agree": 3, "disagree": 0}, "on_each_pair's_order": {"agree": 3, "disagree": 0}, "mean_difference": 0.01, "mean_absolute_difference_as_percent_of_the_mean_size": 5.5, "mean_absolute_difference_in_changes_between_members_as_percent_of_their_mean_size": 36.0}, "RPBE against r²SCAN+rVV10": {"on_each_member's_sign": {"agree": 0, "disagree": 3}, "on_each_pair's_order": {"agree": 2, "disagree": 1}, "mean_difference": 0.9, "mean_absolute_difference_as_percent_of_the_mean_size": 164.6, "mean_absolute_difference_in_changes_between_members_as_percent_of_their_mean_size": 80.0}}}, {"quantity": "the adsorption energy, in eV", "methods_and_checks": ["Plane-wave PAW DFT on slabs in the DFT code, with no zero-point terms. A learned potential proposed the structures, r²SCAN+rVV10 converged them, and any other method is a single point on those. This sort of step missed our check against measurements. Against 10 barriers from the gas to the dissociation of H₂, CH₄ and NH₃ on elemental metals, derived from experiments, r²SCAN+rVV10 was off by 0.34 eV on average (55% of their mean size), and too low in 9. Of 24 differences over 0.3 eV between those cases, r²SCAN+rVV10 had the right sign in 24, and was off by 0.26 eV (35%) on average. Most of the references are for a rigid face, where ours relaxes. That of H₂ on Ru is on the way in from the gas, where ours is a later saddle. No precursor was checked. RPBE has no dispersion term, so can put a state that dispersion binds, as it does a large adsorbed molecule, far too high. The methods' agreement is therefore also counted without it."], "members": [{"member": "Al (monomer)", "r²SCAN+rVV10": -0.68, "rev-vdW-DF2": -0.65, "RPBE": 0.17}, {"member": "Ga", "r²SCAN+rVV10": -0.58, "rev-vdW-DF2": -0.55, "RPBE": 0.33}, {"member": "In", "r²SCAN+rVV10": -0.76, "rev-vdW-DF2": -0.71, "RPBE": 0.18}], "agreement": {"margin": 0.03, "all methods but RPBE": {"on_each_member's_sign": {"agree": 3, "disagree": 0}, "on_each_pair's_order": {"agree": 3, "disagree": 0}}, "all methods": {"on_each_member's_sign": {"agree": 0, "disagree": 3}, "on_each_pair's_order": {"agree": 2, "disagree": 0, "too_close_to_tell": 1}}, "rev-vdW-DF2 against r²SCAN+rVV10": {"on_each_member's_sign": {"agree": 3, "disagree": 0}, "on_each_pair's_order": {"agree": 3, "disagree": 0}, "mean_difference": 0.0367, "mean_absolute_difference_as_percent_of_the_mean_size": 5.4, "mean_absolute_difference_in_changes_between_members_as_percent_of_their_mean_size": 11.1}, "RPBE against r²SCAN+rVV10": {"on_each_member's_sign": {"agree": 0, "disagree": 3}, "on_each_pair's_order": {"agree": 2, "disagree": 0, "too_close_to_tell": 1}, "mean_difference": 0.9, "mean_absolute_difference_as_percent_of_the_mean_size": 133.7, "mean_absolute_difference_in_changes_between_members_as_percent_of_their_mean_size": 50.0}}}, {"quantity": "the reaction energy, in eV", "methods_and_checks": ["Plane-wave PAW DFT on slabs in the DFT code, with no zero-point terms. A learned potential proposed the structures, r²SCAN+rVV10 converged them, and any other method is a single point on those. This sort of step missed our check against measurements. Against 10 barriers from the gas to the dissociation of H₂, CH₄ and NH₃ on elemental metals, derived from experiments, r²SCAN+rVV10 was off by 0.34 eV on average (55% of their mean size), and too low in 9. Of 24 differences over 0.3 eV between those cases, r²SCAN+rVV10 had the right sign in 24, and was off by 0.26 eV (35%) on average. Most of the references are for a rigid face, where ours relaxes. That of H₂ on Ru is on the way in from the gas, where ours is a later saddle. No precursor was checked. RPBE has no dispersion term, so can put a state that dispersion binds, as it does a large adsorbed molecule, far too high. The methods' agreement is therefore also counted without it."], "members": [{"member": "Al (monomer)", "r²SCAN+rVV10": -0.49, "rev-vdW-DF2": -0.53, "RPBE": 0.28}, {"member": "Ga", "r²SCAN+rVV10": -0.64, "rev-vdW-DF2": -0.69, "RPBE": 0.2}, {"member": "In", "r²SCAN+rVV10": -1.14, "rev-vdW-DF2": -1.13, "RPBE": -0.22}], "agreement": {"margin": 0.03, "all methods but RPBE": {"on_each_member's_sign": {"agree": 3, "disagree": 0}, "on_each_pair's_order": {"agree": 3, "disagree": 0}}, "all methods": {"on_each_member's_sign": {"agree": 1, "disagree": 2}, "on_each_pair's_order": {"agree": 3, "disagree": 0}}, "rev-vdW-DF2 against r²SCAN+rVV10": {"on_each_member's_sign": {"agree": 3, "disagree": 0}, "on_each_pair's_order": {"agree": 3, "disagree": 0}, "mean_difference": -0.0267, "mean_absolute_difference_as_percent_of_the_mean_size": 4.4, "mean_absolute_difference_in_changes_between_members_as_percent_of_their_mean_size": 9.2}, "RPBE against r²SCAN+rVV10": {"on_each_member's_sign": {"agree": 1, "disagree": 2}, "on_each_pair's_order": {"agree": 3, "disagree": 0}, "mean_difference": 0.843, "mean_absolute_difference_as_percent_of_the_mean_size": 111.5, "mean_absolute_difference_in_changes_between_members_as_percent_of_their_mean_size": 23.1}}}]}